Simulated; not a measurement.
{"formula": "LiSnCl3", "space_group": "R3c", "property": "Bader charges", "method": {"name": "r²SCAN+rVV10, with Bader's analysis of the density", "program": "our DFT code", "known_error": "In our tests on over 100 crystals, our DFT code's and VASP's mean charges of an element differed by 0.01 e in the median, and by about 0.3 e at most, in perchlorates, where our DFT code's match a calculation with all the electrons."}, "notes": ["A Bader charge is not an oxidation state: in a salt it's usually smaller, and in an alloy it also counts how the atoms share the space.", "Our own script averages the atoms' charges, and gives any maximum of the density on a bond between two like atoms of a non-metal or metalloid to those atoms.", "The values leave out spin–orbit coupling.", "The remaining notes are on the crystal's structure and ground state.", "The gap of a halide in r²SCAN+rVV10 is typically 25 to 35% too narrow, by our tests."], "values": {"mean_charges_e": {"Li": 0.91, "Sn": 1.33, "Cl": -0.75}, "mean_basin_volumes_Å3": {"Li": 3.5, "Sn": 26.0, "Cl": 30.6}}, "structure": {"cell": {"a": 6.91, "c": 17.615}, "sites": [["Li", "6a", 0, 0, 0], ["Sn", "6a", 0, 0, 0.1951], ["Cl", "18b", 0.0125, 0.4348, 0.2636]], "relaxed_in": "r²SCAN+rVV10", "starting_structure": "a calculated one from the Materials Project"}, "ground_state": {"method": "r²SCAN+rVV10", "program": "our DFT code", "energy_above_hull_meV_per_atom": 19, "magnetic_order": "none"}, "run_times": {"this_property": ["Our DFT code, r²SCAN+rVV10 single point with Bader charges (10 atoms, 196 k-points): 31 s on 4 vCPUs (Intel Xeon)."]}}